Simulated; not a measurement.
{"material": "Fm-3m ScAs(100) on Fd-3m LuRh₂(100)", "family": "joints between two conductors", "design": {"substrate": "LuRh2", "film": "ScAs", "fit": 1}, "method": "One abrupt interface between two stoichiometric slabs in vacuum, at 0 K, with the film strained to the substrate. Indices are on the axes of each space group's standard setting. Each crystal was relaxed beforehand in r²SCAN+rVV10 in VASP. The learned potential PET-MAD ranked its faces and endings, and with D3 chose the arrangement, and but for magnetic metals and some other magnets set the film's thinning and inner displacements and each slab's far face, which DFT holds as they are. r²SCAN+rVV10 in our DFT code (PAW, 480 eV, dipole correction) relaxed up to 6 Å on each side of the interface, and the same atoms of each slab alone, for up to three pairs of endings. The values are those of the pair with the highest work of separation less the cost of its two cuts, which is the potential's less what the bare slabs gain in DFT.", "check_against_measurements": {"summary": "The works were compared with published values for 30 pairs. The 6 pairs of solid elements, whose values rest on estimated surface energies, were 0.27 J/m² off (root mean square), but the 24 of a metal on a carbide, nitride or boride, mostly measured as liquid drops and then raised by 28% (the median by which the solid metals' calculated surface energies exceed their liquids' measured surface tensions), were 1.3 J/m² too high on average, and their differences hardly beat predicting none (1.15 against 1.26 J/m²). The work functions of 41 faces, nearly all of elements, were 0.31 eV off, and 0.11 eV too low on average. Works between other compounds, and the distance, are unchecked. About a fifth of the library was added after this comparison: most of its magnets, ordered alloys and semimetals, every crystal of over 24 atoms, and those with Pr, Nd or a noble gas.", "properties": {"work of separation": {"bar": "missed, with an error in a change of 1.18 J/m², against a bar of 0.45 and 1.44 for predicting no change", "least_change_taken_as_resolved": "1.45 J/m²"}, "contact potential": {"bar": "missed, with an error in a change of 0.41 eV, against a bar of 0.30 and 0.82 for predicting no change", "least_change_taken_as_resolved": "0.45 eV"}}}, "known_limit": "Where our DFT code holds a lanthanide's 4f shell in the core, it uses pslibrary's PAW files with an added f projector. That projector was set by agreement with VASP, so a repeat in VASP isn't wholly independent.", "warnings": ["The 4f electrons of Lu are held in the core, as for a trivalent atom, by pslibrary's PAW files with an added f projector that was set by agreement with VASP.", "Nothing tests how far the two crystals would react in time, or whether this interface could be grown. Other faces, endings or oxygen contents can give very different values."], "caution": "Some of these results are doubtful; see the notes after them.", "substrate": {"formula": "LuRh2", "space_group": "Fd-3m", "lattice_lengths_A": [7.389, 7.389, 7.389], "face": "(100)", "cells_in_the_ending": 1, "outer_planes_before_relaxing": "Rh₂, Lu at 0.9 Å, Rh₂ at 1.8 Å, Lu at 2.8 Å", "on_the_relaxed_bare_face": "each element's outermost atom lies at a depth of 0.0 Å for Rh and 0.7 Å for Lu", "bare_work_function_eV": 4.44}, "film": {"formula": "ScAs", "space_group": "Fm-3m", "lattice_lengths_A": [5.47, 5.47, 5.47], "face": "(100)", "cells_in_the_ending": 1, "outer_planes_before_relaxing": "ScAs, ScAs at 2.7 Å", "on_the_relaxed_bare_face": "each element's outermost atom lies at a depth of 0.0 Å for As and 0.2 Å for Sc", "note": "The lattice lengths are the unstrained crystal's, and the bare levels the strained film's.", "bare_work_function_eV": 4.39}, "fit": "2 cells of ScAs(100) on 1 of LuRh₂(100), with [010] along [011], in 27.3 Å² and 41 atoms; the film is strained by −4.5% and −4.5% in the plane and +1.8% along its normal", "values": {"work_of_separation_J_per_m2": 2.6, "shortest_distance_across_A": 2.55, "contact_potential_eV": -0.06}, "standard_errors": {}, "definitions": {"work_of_separation_J_per_m2": "The energy to part the interface into two relaxed slabs, with the film still strained.", "shortest_distance_across_A": "The shortest distance between an atom of the substrate and one of the film.", "contact_potential_eV": "The film's work function less the substrate's, on the bare faces that join."}, "search": ["the learned potential PET-MAD, with D3's dispersion, relaxed 30 placings of 3 pairs of endings, and has a work of separation of 2.89 J/m² for this one", "LuRh₂ ends, before relaxing and in one cell of its face, in Rh₂, Lu at 0.9 Å, Rh₂ at 1.8 Å, Lu at 2.8 Å", "ScAs ends, before relaxing and in one cell of its face, in ScAs, ScAs at 2.7 Å"], "other_endings": ["in the same DFT with LuRh₂ ending in Rh, Lu at 0.9 Å, Rh₂ at 1.8 Å, Lu at 2.8 Å (the cut goes through a plane of Rh₂, and leaves it partly filled, with Rh), which ranks 0.60 J/m² behind: contact potential +0.39 eV and work of separation 2.09 J/m², with a bare work function of 3.99 eV for LuRh₂ and As–Rh nearest across (its joined cell's furthest atom, of Rh, moved 0.88 Å)", "in the same DFT with LuRh₂ ending in Lu, Rh₂ at 0.9 Å, Lu at 1.8 Å, Rh₂ at 2.8 Å, which ranks 0.69 J/m² behind: contact potential +0.93 eV and work of separation 1.92 J/m², with a bare work function of 3.45 eV for LuRh₂ and As–Rh nearest across (its joined cell's furthest atom, of As, moved 0.58 Å)"], "bonding": "shortest distance across 2.55 Å (As–Rh, the film's atom first); contacts within 1.17 times their covalent radii and 0.7 Å of both atoms' shortest: As–Rh 14.7 per nm² at 2.55–2.63 Å, Sc–Rh 14.7 per nm² at 2.82–2.84 Å, As–Lu 3.7 per nm² at 2.86 Å, Sc–Lu 3.7 per nm² at 3.35 Å", "structure": {"cell_A": [[5.225, 0.0, 0.0], [0.0, 5.225, 0.0], [0.0, 0.0, 38.4]], "symbols": "Lu Rh Rh Lu Rh Rh Lu Rh Rh Lu Rh Rh Lu Rh Rh Lu Rh Rh Lu Rh Rh Sc As Sc As Sc As Sc As Sc As Sc As Sc As Sc As Sc As Sc As", "substrate_atoms": 21, "positions_from_the_learned_potential_A": [[5.22, 2.61, 6.74], [2.61, 1.23, 7.48], [2.62, 3.99, 7.47], [5.22, 5.22, 8.54], [1.31, 2.61, 9.26], [3.9, 2.61, 9.28], [2.61, 0.0, 10.26], [0.0, 3.91, 11.15], [0.0, 1.31, 11.15], [2.61, 2.61, 12.08], [3.92, -0.0, 13.01], [1.31, -0.0, 13.01], [5.22, 2.61, 13.96], [2.62, 1.3, 14.85], [2.62, 3.93, 14.86], [0.01, 5.22, 15.79], [1.29, 2.61, 16.65], [3.92, 2.61, 16.7], [2.61, 0.0, 17.68], [5.2, 3.93, 18.52], [5.2, 1.29, 18.51], [4.03, 5.22, 31.43], [4.03, 2.61, 31.66], [4.03, 2.61, 28.78], [4.03, 5.22, 28.76], [4.03, 5.22, 26.0], [4.03, 2.61, 26.0], [4.05, 2.61, 23.21], [4.01, 5.22, 23.31], [4.01, 5.22, 20.7], [3.99, 2.61, 20.31], [1.41, 2.61, 31.43], [1.41, 5.22, 31.66], [1.41, 5.22, 28.78], [1.41, 2.61, 28.76], [1.41, 2.61, 26.0], [1.41, 5.22, 26.0], [1.4, 5.22, 23.25], [1.43, 2.61, 23.22], [1.42, 2.61, 20.51], [1.4, 5.22, 20.28]], "relaxed_positions_A": [[5.22, 2.61, 6.74], [2.61, 1.23, 7.48], [2.62, 3.99, 7.47], [5.22, 5.22, 8.54], [1.31, 2.61, 9.26], [3.9, 2.61, 9.28], [2.61, 0.0, 10.26], [0.0, 3.91, 11.15], [0.0, 1.31, 11.15], [2.61, 2.61, 12.08], [3.92, 0.0, 13.01], [1.31, 0.0, 13.01], [5.2, 2.61, 13.97], [2.61, 1.3, 14.85], [2.61, 3.93, 14.85], [-0.01, 5.22, 15.78], [1.27, 2.61, 16.62], [3.87, 2.61, 16.71], [2.59, 0.0, 17.68], [5.18, 3.93, 18.5], [5.19, 1.3, 18.5], [4.04, 5.23, 31.49], [4.04, 2.61, 31.72], [4.04, 2.61, 28.84], [4.04, 5.22, 28.82], [4.04, 5.22, 26.06], [4.04, 2.61, 26.06], [4.05, 2.61, 23.29], [4.03, 5.22, 23.34], [4.0, 5.22, 20.72], [3.99, 2.61, 20.32], [1.43, 2.61, 31.49], [1.43, 5.22, 31.72], [1.43, 5.22, 28.84], [1.43, 2.61, 28.82], [1.43, 2.61, 26.06], [1.43, 5.22, 26.06], [1.41, 5.22, 23.31], [1.44, 2.61, 23.27], [1.4, 2.61, 20.57], [1.4, 5.22, 20.28]], "largest_force_eV_per_A": 0.019}, "notes_on_the_results": {"warnings": ["ScAs has few states at its Fermi level, which its faces, strain or doping can therefore move, and it's calculated without spin–orbit coupling."]}, "run_times": ["structure search with the learned potential PET-MAD and D3 (41 atoms): 137 s on 16 vCPUs (Intel Xeon).", "r²SCAN+rVV10 relaxation of a slab in our DFT code, 6 runs (21 to 41 atoms): 52 to 248 s each on 16 vCPUs (AMD EPYC, Intel Xeon).", "r²SCAN+rVV10 single point of a slab in our DFT code, 6 runs (21 to 41 atoms): 137 to 1,046 s each on 16 vCPUs (AMD EPYC, Intel Xeon).", "r²SCAN+rVV10 relaxation of a slab in our DFT code (20 atoms): 44 s on 16 vCPUs (Intel Xeon).", "r²SCAN+rVV10 single point of a slab in our DFT code (20 atoms): 123 s on 16 vCPUs (Intel Xeon)."]}